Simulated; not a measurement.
{"molecule": "Hf(NEtMe)2", "what": "The cross section and rate for the ionisation of bis(ethylmethylamido)hafnium by electrons, with its polarisability, in the gas", "formula": "C6H16HfN2", "ligands": {"NEtMe": "ethylmethylamido"}, "about": "Each species is calculated as one molecule in vacuum, in its lowest form found. Molecules are chosen to fill series, and some have never been made.", "series": ["The ions of M(NEtMe)2, in the gas", "The ions of HfX2, in the gas", "The ions of Hf(NEtMe)ₙ, in the gas"], "method": {"structure": "The lowest form found of the neutral, a singlet, from starts that the learned potential OrbMol-v2 proposed. It was relaxed in ωB97X-D3(BJ), in PySCF.", "cross_section": "The binary-encounter-Bethe (BEB) model of Kim and Rudd (Phys. Rev. A 50, 3954), a formula with no fitted constant, on the binding and kinetic energies of Hartree–Fock orbitals from PySCF 2.15.1. Those are in def2-TZVP. The level with the largest share (100%) of the orbital that ωB97X-D3(BJ)'s ion lacks is moved to ωB97M-V's vertical ionisation energy, as is any that lies above that, and the others keep Hartree–Fock's energies, which are often too deep. The rates depend strongly on those levels, so they're rougher than the peak. It's the total over all the ions that a collision gives, but leaves out excitation followed by autoionisation. Orbitals of like energies are listed together. Atoms beyond Ne have that basis uncontracted, and SBKJC core potentials, after Huo and Kim (Chem. Phys. Lett. 319, 576). Ionisation from those cores is left out.", "on_G₀W₀'s_levels": "The same sum, on ωB97X-D3(BJ)'s orbitals in that basis, with their binding energies from PySCF's G₀W₀ (density-fitted, by analytic continuation), and with no level moved. Each estimates a band of the photoelectron spectrum, without spin–orbit coupling, though beyond about 20 eV a real band often breaks up into satellites. Levels that DFT puts deeper than 40 eV only keep DFT's energies, and are marked so. A level's make-up is Löwdin's, in the free atoms' orbitals.", "dipole_and_polarisability": "ωB97M-V without its VV10 term, in PySCF, with all electrons in x2c-TZVPPall and diffuse functions. The polarisability is the electronic part alone, from the dipole in small static fields."}, "checks_against_measurements": ["On 1 measured peak cross section of a transition metal's compound, BEB on Hartree–Fock's levels is off by 0.30 Å² (2.0%), but that is too few to judge. BEB on G₀W₀'s levels is off by 9.7%.", "The rates, and the cross sections away from the peak, aren't checked.", "On 23 measured first photoelectron bands of transition metals' compounds (mostly closed shells), G₀W₀ is off by a mean of 0.25 eV (2.6%) and at most 0.7 eV, which passes the limit of 5% that was set beforehand. Their deeper levels aren't checked.", "On 16 measured polarisabilities (of hydrides, halides, three metallocenes and OsO4), ωB97M-V is off by a mean of 0.31 Å³ (3.6%), which passes the limit of 6% that was set beforehand, as do its trends. It had no case like this one, so this counts as unchecked."], "vertical_ionisation_energy_eV": {"ωB97M-V": 6.1, "PBE0-D3(BJ)": 5.81, "r²SCAN-D4": 5.66, "B2GP-PLYP-D3(BJ)": 5.9}, "Hartree–Fock_orbitals_[binding_eV,kinetic_eV,electrons]": [[6.0, 15.9, 2, "moved to the ionisation energy"], [9.3, 40.2, 2], [9.7, 39.3, 2], [12.0, 41.4, 2], [12.5, 37.8, 2], [13.1, 33.8, 2], [13.4, 32.9, 2], [13.9, 31.3, 4], [14.8, 28.2, 4], [15.0, 32.3, 4], [16.0, 29.5, 4], [16.9, 28.4, 4], [17.3, 26.7, 2], [17.7, 26.2, 2], [21.6, 37.7, 4], [24.4, 37.3, 4], [27.2, 37.3, 4], [31.8, 45.8, 4], [44.8, 43.4, 6], [81.5, 33.2, 2], [305.9, 436.0, 12], [422.6, 601.9, 4]], "BEB_cross_section_Å²": {"8 eV": 1.26, "10 eV": 2.52, "12 eV": 3.91, "15 eV": 6.28, "20 eV": 11.6, "30 eV": 19.2, "50 eV": 25.1, "70 eV": 26.2, "100 eV": 25.2, "200 eV": 19.8, "500 eV": 11.5, "1000 eV": 6.96}, "its_peak": {"eV": 70, "Å²": 26.2}, "BEB_rate_coefficient_for_Maxwellian_electrons_m³_per_s": {"kT = 2 eV": {"value": 3e-15, "with_the_methods'_highest_and_lowest_ionisation_energies": [3e-15, 4.1e-15]}, "kT = 3 eV": {"value": 1.3e-14, "with_the_methods'_highest_and_lowest_ionisation_energies": [1.3e-14, 1.6e-14]}, "kT = 5 eV": {"value": 5.3e-14, "with_the_methods'_highest_and_lowest_ionisation_energies": [5.3e-14, 6e-14]}, "kT = 10 eV": {"value": 2.1e-13, "with_the_methods'_highest_and_lowest_ionisation_energies": [2.1e-13, 2.2e-13]}}, "on_G₀W₀'s_levels": {"G₀W₀_levels_[binding_eV,kinetic_eV,electrons,make-up]": [[6.0, 17.4, 2, "62% Hf 6s, 32% Hf 5d"], [8.3, 41.3, 2, "71% N 2p"], [8.7, 40.1, 2, "60% N 2p"], [10.9, 42.9, 2, "39% N 2p, 24% C 2p"], [11.4, 39.0, 2, "33% N 2p, 29% C 2p"], [12.3, 34.3, 2, "48% C 2p, 37% H 1s"], [12.6, 33.1, 2, "48% C 2p, 37% H 1s"], [13.0, 32.0, 4, "59% C 2p, 32% H 1s"], [13.9, 29.1, 4, "61% C 2p, 35% H 1s"], [13.9, 32.7, 4, "55% C 2p, 24% H 1s"], [14.8, 30.2, 4, "56% C 2p, 23% H 1s"], [15.6, 29.4, 4, "54% C 2p, 21% H 1s"], [15.9, 26.9, 2, "57% C 2p, 25% H 1s"], [16.2, 26.3, 2, "52% C 2p, 22% H 1s"], [19.2, 38.7, 4, "32% H 1s, 26% C 2p"], [21.6, 38.4, 4, "37% C 2s, 31% H 1s"], [23.8, 38.3, 4, "53% C 2s, 27% H 1s"], [27.0, 46.3, 4, "38% N 2s, 30% C 2s"], [40.7, 43.4, 6, "98% Hf 5p", "DFT's"], [73.0, 33.7, 2, "98% Hf 5s", "DFT's"], [279.9, 435.5, 12, "99% C 1s", "DFT's"], [391.6, 601.4, 4, "100% N 1s", "DFT's"]], "BEB_cross_section_Å²": {"8 eV": 1.33, "10 eV": 2.96, "12 eV": 4.61, "15 eV": 7.79, "20 eV": 14.1, "30 eV": 22.6, "50 eV": 28.9, "70 eV": 29.8, "100 eV": 28.5, "200 eV": 22.1, "500 eV": 12.8, "1000 eV": 7.7}, "its_peak": {"eV": 68, "Å²": 29.8}, "BEB_rate_coefficient_for_Maxwellian_electrons_m³_per_s": {"kT = 2 eV": 3.5e-15, "kT = 3 eV": 1.5e-14, "kT = 5 eV": 6.4e-14, "kT = 10 eV": 2.5e-13}, "agreement": "Its first level, at 5.99 eV, is 2% below ωB97M-V's vertical ionisation energy. Its peak is 14% above that on Hartree–Fock's levels, and its rate at kT = 3 eV is 19% above theirs."}, "in_ωB97M-V": {"dipole_moment_D": 1.2, "mean_polarisability_Å³": 25.8}, "atoms_in_ωB97X-D3(BJ)_Å": "Hf 0.000 0.000 0.000; C 4.134 -0.153 0.308; C 2.993 0.835 0.552; N 1.872 0.707 -0.387; C 2.229 1.180 -1.732; H 4.921 -0.029 1.069; H 4.601 -0.006 -0.678; H 3.762 -1.189 0.357; H 2.605 0.686 1.575; H 3.379 1.872 0.522; H 1.353 1.138 -2.406; H 3.020 0.568 -2.197; H 2.570 2.231 -1.705; C -0.406 0.126 4.127; C 0.033 -0.853 3.038; N -0.700 -0.720 1.774; C -2.085 -1.200 1.891; H -1.457 -0.025 4.416; H -0.296 1.164 3.776; H 0.209 -0.003 5.032; H -0.059 -1.894 3.406; H 1.107 -0.700 2.832; H -2.680 -0.595 2.596; H -2.599 -1.152 0.914; H -2.112 -2.254 2.224", "run_times": ["ωB97X-D3(BJ) relaxations of a neutral species, with its vibrations, and its single points in four functionals and with spin–orbit coupling, and its ions at that structure, its Hartree–Fock orbitals and its dipole in small fields, in PySCF (25 atoms): 1,938 s on 16 vCPUs (AMD EPYC).", "ωB97X-D3(BJ) single points of a neutral and its cation, with the neutral's Hartree–Fock orbitals and G0W0 levels, in PySCF (25 atoms): 107 s on 16 vCPUs (AMD EPYC)."]}